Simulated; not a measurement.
{"what": "the Al 2p and O 1s XPS lines at a defect", "defect": "a vacancy of O", "place": "2.9 Å into the amorphous Al₂O₃ from interface 1, the Si face, (0001), of 4H-SiC under Al₂O₃", "stack": "Al₂O₃ on 4H-SiC(0001)", "model": "The clean cell has 285 atoms and is 11.1 × 11.1 Å in the plane. It repeats 12 Å of 4H-SiC and 12 Å of amorphous Al₂O₃, with no vacuum. The cell is a periodic stack of 12 Å of 4H-SiC(0001), at its own r²SCAN lattice in the plane, and 12 Å of amorphous Al₂O₃, of about 3.1 g/cm³. The channel's two faces have 13 Si–O, 7 C–Al, 6 C–O, 2 C–H and 2 Si–H bonds. The film has just enough oxygen to close every shell. The learned potentials NEP89 and PET-MAD melted the film and cooled it over about 90 ps, with restraints that kept the faces' chosen bonds, the layers and a small dipole, and kept it from crystallising. It was chosen from several such quenches for a clean gap and a weak field in the channel, in r²SCAN. r²SCAN made and undid 12 defects in it, to let it settle, and relaxed its atoms and its period. A real interface has many local structures, and this is only one model. The disorder of so small a cell leaves a built-in field of about 0.9 V/nm in the film, in HSE06, which shifts its levels with depth.", "method": "XPS binding energies by ΔSCF in VASP 6.6.1, with plane waves to 420 eV and PAW potentials, in the screened hybrid HSE06, the meta-GGA r²SCAN and the GGA PBEsol, each self-consistent. A binding energy is the total energy with one core electron taken from one atom, less the ground state's, with the atoms held. The valence electrons relax about the hole. The hole is spherical and has no spin, and the other core electrons are frozen, so there are no multiplets, spin–orbit splittings, satellites or widths. The structures were relaxed beforehand in our DFT code's HSE06. The runs have the one k-point (¼, ¼, ¼). The electron leaves the cell, and the hole's periodic images are removed by this study's own solution of Komsa and Pasquarello's model, with the layers' calculated optical permittivities. That leaves a lone hole at its nearest interface, with the thick layer on each side going on for ever, and with any layer of under 8.5 Å between them as it is. No layer has free carriers. The defect has the lowest form that a search found near its site, from starts that were built by rule or proposed by learned potentials. It's named as it was built, and its bonds show what it became. Only a few of the added and near atoms have a hole. Most near ones were picked for a bond to an added atom or for the largest change of their potential in our DFT code, so they aren't typical. Each charge has the spin that a search for lower electronic states found in our DFT code, and keeps it with the hole. Of the charges that stayed at the defect, those given are up to three that HSE06 has lowest as the Fermi level crosses the gap of 4H-SiC, with the one at its top, and the neutral one of a bare O vacancy. None under −4 was tried, and those over +4 only for some impurities and added protons. The defect's own images are removed by that model too, with static permittivities, and its cell is lined up with the clean stack at the far atoms. The PAW files are Al_GW, C, H, O and Si_GW. VASP's warning from BRMIX comes once, as a charged cell's run starts from neutral atoms' densities, and is harmless there. Where mixing didn't settle, a run went on by direct minimisation, and any error from FEXCP is that first try's.", "known_errors": "Against measurements, this study's HSE06 values (r²SCAN's at metals) were off on average by 0.32 eV (28.4%) in 55 shifts of atoms at interfaces or defects (with the right sign in 50 of the 51 of 0.3 eV or more), 0.33 eV (12.1%) in 16 shifts between layers (with the right sign in 16 of the 16 of 0.3 eV or more) and 0.42 eV (42% of a typical shift of 1 eV) in 38 lines counted from another element's or from a metal's Fermi level. Our marks are 25% with nine right signs in ten for each of the first two groups, and 0.5 eV for the third. By those, the first misses. Without GeO₂'s values, whose miss led us to change Ge's PAW file, the first group was 0.29 eV (26.6%) off, and the first misses. 49 more measured values have no calculated one. A measured peak's assignment to a bonding is itself often inferred, and some were measured on another shell, as Ga's and Ge's 3d. Of the shifts in the first two groups, O's 12 were 0.50 eV (32.1%) off. As a test of the frozen core, HSE06's shifts between gas molecules were set against all-electron ΔSCF in PySCF: Al 2p was, on average over 2 shifts, 0.15 eV (12%) off; O 1s was, on average over 15 shifts, 0.02 eV (1%) off. In r²SCAN, a cell of twice the area moved six shifts in three clean stacks by up to 0.04 eV (4% of a shift of 1 eV), and a 4 × 4 mesh of k-points by up to 0.01. A shift between two layers includes this model's interface dipole. Its error can only be judged from the band offsets, which have the functional's own error too. In our DFT code's HSE06 its barrier for holes from 4H-SiC into amorphous Al₂O₃, at its (0001) face, is 0.25 eV (14%) under one laboratory's measurement. Over this study's defects the size checks average 0.02, 0.03 and 0.07 eV at charges 0, ±1 and ±2 (about 9, 3 and 6% of the initial-state changes), though far-reaching forms have none. At ±3 and ±4, where few have one, the correction for the defect's images averages 0.4 eV (25%). No higher charge has one, so those are the least sure. ", "notes": ["With the defect in charge +2, Al253 lies 1.3 Å from its own site in the clean stack; 14 bonds beyond the defect's own atoms have formed or broken, so the changes include a rearrangement of the stack."], "conventions": "A shift is positive where the binding energy is higher, and counts from a layer's mean line in the clean stack: Al 2p and O 1s from that of the amorphous Al₂O₃. A mean line is that of the layer's regular inner atoms, with their mean initial state and the mean screening of up to three of them. A shift's initial-state part is that of the core's Kohn–Sham level in the ground state, and its final-state part is the rest, which comes from how the hole is screened. Each binding energy is calculated as a difference from the same line in a gas, and put on an absolute scale by the measured Al 2p at 79.33 eV in Al(C₅H₇O₂)₃ (as given in Schaaf, Lawrence Berkeley Laboratory preprint LBL-4176, 1975, on an old scale that is probably about 0.2 eV low) and O 1s at 539.9 eV in H₂O (as given in Huang, J. Chem. Theory Comput., 20, 7990, 2024). A shift uses no measured value. The valence edge of 4H-SiC is its bulk's, at the layer's middle in the clean stack, in each functional's own bands, and a crystal's includes spin–orbit coupling. Its distance from this cell's last filled level is our DFT code's, with r²SCAN's for PBEsol. A measurement from the Fermi level is higher by that level's height over the edge. An IAO charge is an atom's charge in our DFT code's intrinsic atomic orbitals, in HSE06, without the hole. Atoms keep their numbers in the clean stack. A depth counts from the plane that divides two layers, which an interface's own atoms can lie on either side of. Interface 1 is the Si face, (0001), of 4H-SiC under Al₂O₃. Interface 2 is the C face, (000-1), of 4H-SiC under Al₂O₃. Added atoms follow the last. A change is an atom's binding energy with the defect, less its own in the clean stack. Places in Å count from the defect's centre, with z across the layers. In the model of the images the defect is three Gaussian charges of either sign, at that centre and 4 Å above and below it, which add up to its own and are fitted to the far atoms' levels. A size check is what a cell of twice the area, relaxed again, would add to a line's initial-state part, going by the potential at that atom in our DFT code's HSE06. The values don't include it.", "mean_lines_of_the_clean_stack": [{"line": "Al 2p", "layer": "amorphous Al₂O₃", "inner_atoms": 27, "of_which_a_hole_counts_in_the_mean": 3, "shift_eV": "the zero", "Al 2p binding energy from the valence edge of 4H-SiC, eV": {"HSE06": 74.03, "r²SCAN": 74.46, "PBEsol": 74.61}, "standard_deviation_of_their_initial_state_shifts_in_PBEsol_eV": 0.41, "slope_of_the_layer's_initial_state_shifts_along_z_in_PBEsol_eV_per_nm": 0.51, "part of the line that is screening by the other layers, in the continuum model, eV": -0.1}, {"line": "O 1s", "layer": "amorphous Al₂O₃", "inner_atoms": 37, "of_which_a_hole_counts_in_the_mean": 3, "shift_eV": "the zero", "O 1s binding energy from the valence edge of 4H-SiC, eV": {"HSE06": 530.47, "r²SCAN": 530.97, "PBEsol": 531.19}, "standard_deviation_of_their_initial_state_shifts_in_PBEsol_eV": 0.49, "slope_of_the_layer's_initial_state_shifts_along_z_in_PBEsol_eV_per_nm": 0.51, "part of the line that is screening by the other layers, in the continuum model, eV": -0.11}], "the_same_atoms_in_the_clean_stack": [{"atom": "Al253", "place": "4.5 Å into the amorphous Al₂O₃ from interface 1", "bonds_angstrom": {"O278": 1.756, "O242": 1.771, "O187": 1.783, "O271": 1.797}, "iao_charge": 1.32, "Al 2p shift, eV": {"HSE06": -0.06, "r²SCAN": -0.06, "PBEsol": -0.06}, "parts_of_PBEsol's_shift_eV": {"initial_state": -0.03, "final_state": -0.03}}, {"atom": "O226", "place": "3.1 Å into the amorphous Al₂O₃ from interface 1", "bonds_angstrom": {"Al200": 1.741, "Al273": 1.787}, "bond_angles_degrees": [114], "iao_charge": -0.92, "O 1s shift, eV": {"HSE06": -1.4, "r²SCAN": -1.36, "PBEsol": -1.33}, "parts_of_PBEsol's_shift_eV": {"initial_state": -0.9, "final_state": -0.43}}, {"atom": "O202", "place": "2.8 Å into the amorphous Al₂O₃ from interface 1", "bonds_angstrom": {"Al269": 1.789, "Al248": 1.838, "Al201": 1.89}, "bond_angles_degrees": [94, 107, 158], "iao_charge": -0.9, "O 1s shift, eV": {"HSE06": -1.09, "r²SCAN": -1.07, "PBEsol": -1.02}, "parts_of_PBEsol's_shift_eV": {"initial_state": -0.82, "final_state": -0.2}}, {"atom": "O157", "place": "0.8 Å into the amorphous Al₂O₃ from interface 1", "bonds_angstrom": {"Si142": 1.674, "Al268": 1.873, "Al248": 1.925}, "bond_angles_degrees": [101, 121, 128], "iao_charge": -0.86, "O 1s shift, eV": {"HSE06": -0.19, "r²SCAN": -0.17, "PBEsol": -0.19}, "parts_of_PBEsol's_shift_eV": {"initial_state": 0.18, "final_state": -0.37}}], "with_the_defect": [{"charge": "+2", "net_spin_moment_mu_B": 0, "Fermi levels at which our DFT code's HSE06 has it lowest of the charges that stayed at the defect, in eV over the valence edge of 4H-SiC where that layer comes nearest, in a gap of 3.13 eV": [0.0, 1.78], "place": "2.9 Å into the amorphous Al₂O₃ from interface 1", "new_bonds_angstrom": {"O162–Al197": 1.85, "O168–Al214": 1.92, "Al208–O230": 2.13, "O218–Al228": 2.1, "Al222–O282": 2.0, "O226–Al268": 1.86, "Al234–O283": 1.78, "O247–Al253": 1.78}, "broken_bonds_angstrom": {"O152–Al197": 3.69, "O157–Al268": 2.72, "O159–Al221": 2.6, "Al188–O283": 2.83, "Al197–O238": 3.27, "Al207–O282": 3.01, "Al214–O283": 3.23, "Al234–O247": 2.69, "O239–Al255": 2.55}, "atoms_with_a_hole": [{"atom": "Al253", "which": "3.0 Å from the defect's centre", "place": "5.8 Å into the amorphous Al₂O₃ from interface 1", "bonds_angstrom": {"O242": 1.706, "O187": 1.725, "O271": 1.771, "O247": 1.78}, "iao_charge": 1.33, "Al 2p shift, eV": {"HSE06": 0.27, "r²SCAN": 0.26, "PBEsol": 0.28}, "parts_of_PBEsol's_shift_eV": {"initial_state": 0.2, "final_state": 0.08}, "change_eV": {"HSE06": 0.33, "r²SCAN": 0.32, "PBEsol": 0.34}, "parts_of_PBEsol's_change_eV": {"initial_state": 0.24, "final_state": 0.1}}, {"atom": "O226", "which": "3.1 Å from the defect's centre", "place": "3.0 Å into the amorphous Al₂O₃ from interface 1", "bonds_angstrom": {"Al200": 1.773, "Al273": 1.858, "Al268": 1.86}, "bond_angles_degrees": [110, 115, 130], "iao_charge": -0.88, "O 1s shift, eV": {"HSE06": 0.75, "r²SCAN": 0.76, "PBEsol": 0.7}, "parts_of_PBEsol's_shift_eV": {"initial_state": 0.84, "final_state": -0.14}, "change_eV": {"HSE06": 2.15, "r²SCAN": 2.11, "PBEsol": 2.03}, "parts_of_PBEsol's_change_eV": {"initial_state": 1.74, "final_state": 0.29}}, {"atom": "O202", "which": "3.2 Å from the defect's centre", "place": "2.7 Å into the amorphous Al₂O₃ from interface 1", "bonds_angstrom": {"Al269": 1.778, "Al248": 1.794, "Al201": 1.852}, "bond_angles_degrees": [98, 104, 157], "iao_charge": -0.9, "O 1s shift, eV": {"HSE06": -0.15, "r²SCAN": -0.14, "PBEsol": -0.12}, "parts_of_PBEsol's_shift_eV": {"initial_state": 0.0, "final_state": -0.12}, "change_eV": {"HSE06": 0.95, "r²SCAN": 0.93, "PBEsol": 0.9}, "parts_of_PBEsol's_change_eV": {"initial_state": 0.82, "final_state": 0.08}}, {"atom": "O157", "which": "2.3 Å from the defect's centre", "place": "0.9 Å into the amorphous Al₂O₃ from interface 1", "bonds_angstrom": {"Si142": 1.666, "Al248": 1.769}, "bond_angles_degrees": [127], "iao_charge": -0.88, "O 1s shift, eV": {"HSE06": -0.46, "r²SCAN": -0.44, "PBEsol": -0.45}, "parts_of_PBEsol's_shift_eV": {"initial_state": 0.09, "final_state": -0.54}, "change_eV": {"HSE06": -0.27, "r²SCAN": -0.27, "PBEsol": -0.26}, "parts_of_PBEsol's_change_eV": {"initial_state": -0.09, "final_state": -0.17}}], "near_atoms_angstrom": {"Al268": [-1.85, 0.72, -0.94], "O157": [0.66, 1.05, -1.94], "Al248": [2.06, 0.42, -1.07], "O187": [1.25, -0.49, 2.04], "O257": [-1.39, 2.03, 0.22], "O152": [-1.61, -0.62, -2.01], "Al243": [2.02, -1.88, 1.13], "O156": [1.31, -1.73, -2.09], "Al253": [-0.21, -0.79, 2.91], "O285": [2.87, -0.94, -0.07], "Al179": [-0.82, 2.22, 1.88], "O226": [-3.07, -0.21, 0.11], "O211": [0.75, -2.97, 0.37], "O275": [0.97, 2.39, 1.9], "O202": [2.68, 1.81, -0.13], "O271": [-1.04, 0.77, 2.98], "O242": [-1.05, -2.15, 2.32]}, "PBEsol's initial-state changes of the near atoms' lines, with no hole, eV": {"Al268 2p": 0.27, "O157 1s": -0.09, "Al248 2p": 0.19, "O187 1s": 0.81, "O257 1s": 0.59, "O152 1s": -0.45, "Al243 2p": 0.76, "O156 1s": 0.58, "Al253 2p": 0.24, "O285 1s": 0.73, "Al179 2p": 0.27, "O226 1s": 1.74, "O211 1s": 0.51, "O275 1s": 0.31, "O202 1s": 0.82, "O271 1s": 0.42, "O242 1s": 0.5}}, {"charge": "0", "net_spin_moment_mu_B": 0, "Fermi levels at which our DFT code's HSE06 has it lowest of the charges that stayed at the defect, in eV over the valence edge of 4H-SiC where that layer comes nearest, in a gap of 3.13 eV": [1.79, 3.13], "place": "2.9 Å into the amorphous Al₂O₃ from interface 1", "new_bonds_angstrom": {"Al253–Al268": 2.74}, "atoms_with_a_hole": [{"atom": "Al253", "which": "1.6 Å from the defect's centre", "place": "4.3 Å into the amorphous Al₂O₃ from interface 1", "bonds_angstrom": {"O242": 1.829, "O271": 1.835, "O187": 1.844, "Al268": 2.741}, "iao_charge": 0.85, "Al 2p shift, eV": {"HSE06": -1.1, "r²SCAN": -1.15, "PBEsol": -0.97}, "parts_of_PBEsol's_shift_eV": {"initial_state": -0.34, "final_state": -0.63}, "change_eV": {"HSE06": -1.04, "r²SCAN": -1.09, "PBEsol": -0.91}, "parts_of_PBEsol's_change_eV": {"initial_state": -0.3, "final_state": -0.61}, "size_check_eV": 0.0}, {"atom": "O226", "which": "3.2 Å from the defect's centre", "place": "3.1 Å into the amorphous Al₂O₃ from interface 1", "bonds_angstrom": {"Al200": 1.739, "Al273": 1.792}, "bond_angles_degrees": [116], "iao_charge": -0.91, "O 1s shift, eV": {"HSE06": -1.46, "r²SCAN": -1.41, "PBEsol": -1.36}, "parts_of_PBEsol's_shift_eV": {"initial_state": -0.8, "final_state": -0.56}, "change_eV": {"HSE06": -0.06, "r²SCAN": -0.06, "PBEsol": -0.03}, "parts_of_PBEsol's_change_eV": {"initial_state": 0.11, "final_state": -0.14}, "size_check_eV": -0.05}, {"atom": "O202", "which": "3.2 Å from the defect's centre", "place": "2.8 Å into the amorphous Al₂O₃ from interface 1", "bonds_angstrom": {"Al248": 1.785, "Al269": 1.791, "Al201": 1.894}, "bond_angles_degrees": [95, 105, 160], "iao_charge": -0.9, "O 1s shift, eV": {"HSE06": -0.84, "r²SCAN": -0.82, "PBEsol": -0.8}, "parts_of_PBEsol's_shift_eV": {"initial_state": -0.6, "final_state": -0.2}, "change_eV": {"HSE06": 0.25, "r²SCAN": 0.24, "PBEsol": 0.22}, "parts_of_PBEsol's_change_eV": {"initial_state": 0.22, "final_state": 0.0}, "size_check_eV": 0.02}, {"atom": "O157", "which": "2.3 Å from the defect's centre", "place": "0.9 Å into the amorphous Al₂O₃ from interface 1", "bonds_angstrom": {"Si142": 1.716, "Al248": 1.87, "Al268": 1.964}, "bond_angles_degrees": [109, 121, 124], "iao_charge": -0.84, "O 1s shift, eV": {"HSE06": -0.06, "r²SCAN": -0.05, "PBEsol": -0.09}, "parts_of_PBEsol's_shift_eV": {"initial_state": 0.54, "final_state": -0.63}, "change_eV": {"HSE06": 0.13, "r²SCAN": 0.11, "PBEsol": 0.1}, "parts_of_PBEsol's_change_eV": {"initial_state": 0.36, "final_state": -0.26}, "size_check_eV": -0.01}], "near_atoms_angstrom": {"Al253": [-0.54, -0.47, 1.4], "Al268": [-1.17, 0.82, -0.93], "Al248": [1.94, 0.49, -0.94], "O157": [0.49, 1.12, -1.94], "O187": [1.17, -0.48, 2.1], "Al197": [-0.5, -2.28, -1.18], "O152": [-1.52, -0.86, -1.99], "O211": [0.42, -2.58, 0.46], "O257": [-1.19, 2.45, 0.11], "O156": [1.01, -1.7, -2.03], "Al243": [1.92, -1.81, 1.11], "O271": [-1.1, 0.88, 2.52], "O285": [2.81, -0.9, -0.07], "Al179": [-0.7, 2.48, 1.8], "O226": [-3.16, -0.28, 0.22], "O242": [-1.27, -1.85, 2.34], "O202": [2.66, 1.87, -0.06]}, "PBEsol's initial-state changes of the near atoms' lines, with no hole, eV": {"Al253 2p": -0.3, "Al268 2p": 0.1, "Al248 2p": 0.04, "O157 1s": 0.36, "O187 1s": -0.05, "Al197 2p": -0.26, "O152 1s": 0.0, "O211 1s": -0.06, "O257 1s": -0.06, "O156 1s": -0.16, "Al243 2p": -0.01, "O271 1s": -0.21, "O285 1s": 0.17, "Al179 2p": -0.12, "O226 1s": 0.11, "O242 1s": -0.17, "O202 1s": 0.22}}], "agreement_of_the_functionals_on_the_changes": {"margin": 0.1, "all methods": {"on_each_atom's_sign": {"agree": 6, "disagree": 0, "too_close_to_tell": 2}, "on_each_pair's_order": {"agree": 27, "disagree": 0, "too_close_to_tell": 1}}, "r²SCAN against HSE06": {"on_each_atom's_sign": {"agree": 7, "disagree": 0, "too_close_to_tell": 1}, "on_each_pair's_order": {"agree": 27, "disagree": 0, "too_close_to_tell": 1}, "mean_difference": -0.0188, "mean_absolute_difference_as_percent_of_the_mean_size": 2.9, "mean_absolute_difference_in_changes_between_atoms_as_percent_of_their_mean_size": 2.0}, "PBEsol against HSE06": {"on_each_atom's_sign": {"agree": 6, "disagree": 0, "too_close_to_tell": 2}, "on_each_pair's_order": {"agree": 27, "disagree": 0, "too_close_to_tell": 1}, "mean_difference": -0.00625, "mean_absolute_difference_as_percent_of_the_mean_size": 7.9, "mean_absolute_difference_in_changes_between_atoms_as_percent_of_their_mean_size": 7.8}}, "median minutes for one hole on 32 CPUs, with each functional starting from the last one's orbitals": {"PBEsol": 2.7, "r²SCAN": 3.6, "HSE06": 18.0}, "run_times": ["single points of the ground state in VASP, in PBEsol, then r²SCAN, then HSE06, 3 runs (284 to 285 atoms): 1,320 to 2,256 s each on 32 vCPUs (AMD EPYC).", "single points with a core hole in VASP, in PBEsol, then r²SCAN, then HSE06, 18 runs (284 to 285 atoms): 981 to 2,027 s each on 32 vCPUs (AMD EPYC, Intel Xeon)."]}